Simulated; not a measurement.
{"material": "amorphous Ge₄₄Ag₂₁Te₃₅", "family": "infrared chalcogenide glasses", "design": {"base": "Ge", "second": "Te", "second_percent": 35, "third": "Ag", "third_percent": 21, "fourth": null, "fourth_percent": 0}, "nominal_atomic_percent": {"Ag": 21.0, "Ge": 44.0, "Te": 35.0}, "method": "One cell of this glass, which learned potentials quenched from the melt and DFT then relaxed. One cell's values scatter about the glass's. The melts were cooled under a load, which was chosen to bring six trial glasses near their measured densities. So fast a quench leaves more disorder than a real glass has, and the composition may really crystallise or unmix. VASP then calculated the cells in r²SCAN+rVV10 at one k-point, without spin. A cell counts as relaxed if no force is over 0.15 eV/Å. A learned potential proposes how the ions follow a strain or a field, and directions in which it slides are pinned. That can leave one cell's modulus a fifth too high. The moduli are Voigt's averages, an upper bound. Neighbours are counted within 0.4 Å of the sum of their covalent radii but not across four-membered rings, and their means are over the atoms. The mean bond length averages each kind of bond's median. The formation energy is from the elements' crystals and molecules, whose runs had their own cutoff and k-meshes, with no correction. The electrons' responses are plain r²SCAN's. The spectrum is of independent electrons on a finer mesh, with the empty bands raised by HSE06's shift. Tauc's line is fitted where α is 100,000 to 400,000 per cm. The index is at 1550 nm, from that spectrum alone. The index leaves out the defects' absorption, below the Tauc gap or under 0.25 eV in r²SCAN. A nearly gapless cell's index can be a fifth from the others'.", "check_against_measurements": {"summary": "Against measurements on chalcogenide films and glasses, this method's mean error, and its root-mean-square error in a change, were: density 3% low and 4% (32 cases, and 1 with no value); Young's modulus 14% low and 20% (32 cases); index 7% high and 11% (18 cases); dielectric constant κ 4% high and 24% (8 cases, and 2 with no value); Tauc gap 22% low and 29% (27 cases). Over amorphous materials of all sorts, they were 1% high and 2% for 50 bond lengths, and 1% high and 13% for 53 coordination numbers. Between like materials the Tauc gap did no better than predicting no change. There were too few cases to judge dielectric constant κ. No formation energy or thermal conductivity was compared.", "properties": {"density": {"bar": "met", "least_change_taken_as_resolved": "10%"}, "Young's modulus": {"bar": "missed, with an error in a change of 20%, against a bar of 13% and 44% for predicting no change", "least_change_taken_as_resolved": "22%"}, "refractive index": {"bar": "missed, with an error in a change of 11%, against a bar of 3.5% and 22% for predicting no change", "least_change_taken_as_resolved": "13%"}, "mean bond length": {"bar": "missed, with an error in a change of 2.7% among films, against a bar of 2% and 22% for predicting no change", "least_change_taken_as_resolved": "4%"}, "mean coordination number": {"bar": "missed, with an error in a change of 13% (15% among films), against a bar of 10% and 69% for predicting no change", "least_change_taken_as_resolved": "17%"}}, "failed": {"Tauc gap, between like materials": "an error in a change of 29%, against a bar of 9% and 24% for predicting no change"}}, "atoms_in_the_cell": {"Ag": 20, "Ge": 43, "Te": 34}, "density_g_per_cm3": 6.275, "youngs_modulus_gpa": 37.434, "mean_coordination": 4.351, "mean_bond_length_angstrom": 2.735, "formation_energy_ev_per_atom": 0.099, "refractive_index": 5.504, "bulk_modulus_gpa": 35.258, "shear_modulus_gpa": 14.147, "hse06_gap_between_levels_at_gamma_ev": 0.519, "failures": ["It gave no response to a field. Its gap in r²SCAN is under 0.25 eV, which is too narrow for a finite field."], "structure_from_the_learned_potential": {"cubic_cell_side_angstrom": 13.589, "positions_angstrom": {"Ag": [[12.156, 8.076, 1.942], [1.946, 6.755, 10.431], [12.111, 7.225, 7.122], [0.146, 12.655, 6.377], [9.559, 8.588, 2.842], [2.223, 0.195, 4.122], [0.712, 10.719, 4.293], [1.181, 4.16, 4.818], [12.777, 5.227, 2.582], [8.466, 0.692, 9.529], [2.228, 6.977, 13.233], [1.74, 4.386, 12.026], [3.958, 2.145, 5.762], [1.684, 8.577, 8.277], [7.423, 9.897, 10.061], [9.442, 3.127, 3.299], [10.937, 2.551, 5.833], [5.373, 11.999, 0.594], [5.859, 5.669, 9.538], [10.897, 11.777, 7.37]], "Ge": [[2.361, 2.169, 13.277], [11.722, 9.012, 4.687], [6.462, 5.366, 2.103], [4.224, 7.665, 9.197], [8.026, 1.385, 4.679], [10.333, 5.148, 1.274], [10.225, 5.908, 8.307], [1.341, 5.032, 1.122], [7.837, 10.233, 12.837], [3.005, 1.938, 8.406], [5.459, 4.493, 13.546], [4.794, 1.923, 10.741], [13.258, 2.724, 2.091], [10.122, 6.11, 3.723], [13.45, 12.24, 13.175], [4.315, 6.768, 5.36], [4.223, 5.692, 11.703], [2.012, 9.377, 12.397], [7.499, 8.074, 6.278], [4.06, 8.716, 6.862], [5.251, 7.275, 3.119], [2.478, 5.761, 7.833], [1.971, 1.765, 2.134], [9.45, 5.85, 11.719], [1.484, 0.33, 9.59], [4.029, 9.452, 10.994], [5.677, 12.646, 3.124], [5.669, 11.157, 11.724], [12.659, 0.099, 10.042], [11.329, 9.334, 12.632], [3.027, 9.875, 4.877], [11.837, 0.36, 12.359], [12.968, 5.729, 11.433], [8.21, 12.113, 6.758], [11.371, 6.796, 13.078], [9.41, 13.491, 11.785], [0.586, 8.675, 5.918], [3.522, 8.968, 2.599], [7.681, 4.292, 12.468], [3.205, 10.634, 0.699], [1.827, 6.563, 5.462], [12.718, 11.258, 9.428], [13.431, 10.256, 11.664]], "Te": [[6.914, 0.847, 7.07], [5.104, 1.852, 13.459], [8.112, 12.732, 0.394], [11.055, 4.18, 10.205], [8.851, 4.005, 7.133], [5.123, 7.928, 12.911], [1.243, 7.577, 2.262], [9.891, 10.943, 10.882], [9.103, 2.785, 0.444], [11.496, 1.288, 3.353], [9.992, 9.13, 6.792], [1.112, 1.721, 6.176], [5.629, 1.716, 3.508], [1.709, 11.562, 8.398], [8.228, 12.312, 4.055], [5.792, 13.113, 10.02], [3.136, 4.122, 2.784], [11.795, 11.736, 4.64], [12.114, 5.129, 5.313], [1.25, 12.059, 1.893], [7.11, 3.199, 10.145], [6.989, 9.136, 3.814], [4.143, 12.22, 5.247], [6.347, 10.226, 7.53], [8.278, 6.896, 0.873], [10.95, 0.84, 8.203], [1.296, 3.808, 9.198], [8.272, 7.174, 9.774], [12.925, 7.839, 9.735], [4.835, 4.697, 6.952], [7.725, 4.885, 4.57], [11.028, 10.547, 1.31], [12.737, 2.678, 13.078], [2.192, 13.338, 12.089]]}}, "structure_relaxed_by_dft": {"cubic_cell_side_angstrom": 13.654, "positions_angstrom": {"Ag": [[11.956, 8.182, 2.796], [1.851, 6.772, 10.444], [12.989, 6.392, 7.258], [13.176, 13.496, 6.513], [9.172, 8.84, 2.824], [2.009, 13.627, 3.819], [0.807, 11.298, 5.023], [1.186, 4.303, 4.736], [12.872, 5.245, 2.584], [8.467, 0.279, 9.511], [2.088, 6.902, 13.177], [1.52, 4.267, 12.061], [4.239, 1.693, 6.167], [2.01, 9.204, 8.829], [7.366, 9.77, 10.198], [9.613, 2.998, 3.377], [11.223, 2.228, 5.803], [5.361, 11.953, 0.608], [5.964, 5.382, 9.419], [10.724, 11.903, 7.61]], "Ge": [[2.577, 2.241, 13.254], [12.242, 9.103, 5.241], [6.598, 5.474, 1.974], [4.257, 7.428, 9.287], [8.029, 1.285, 4.534], [10.492, 5.576, 1.246], [10.318, 6.172, 8.043], [1.405, 5.058, 1.179], [8.36, 10.535, 0.107], [3.37, 1.987, 8.717], [5.57, 4.612, 13.491], [5.052, 1.931, 10.846], [13.489, 2.729, 1.97], [10.188, 6.536, 4.113], [0.07, 12.539, 13.176], [4.426, 6.79, 5.456], [4.11, 5.538, 11.62], [1.928, 9.317, 12.305], [6.896, 8.131, 6.043], [4.0, 8.78, 6.981], [5.002, 7.128, 3.003], [2.636, 5.743, 7.873], [2.176, 1.781, 2.061], [9.494, 5.949, 11.439], [1.564, 0.463, 9.629], [4.04, 9.46, 10.964], [5.542, 12.738, 3.091], [5.802, 11.022, 11.896], [12.776, 0.213, 10.157], [11.574, 9.373, 12.823], [2.972, 9.854, 4.913], [11.927, 0.472, 12.474], [13.049, 5.883, 11.302], [8.201, 12.048, 6.724], [11.36, 6.855, 12.839], [9.426, 13.533, 11.893], [0.873, 8.851, 6.374], [3.301, 8.905, 2.592], [7.802, 4.407, 12.373], [3.136, 10.558, 0.658], [1.825, 6.656, 5.641], [12.637, 11.46, 9.468], [13.499, 10.515, 11.739]], "Te": [[6.994, 0.812, 7.017], [5.282, 1.946, 13.571], [8.116, 13.22, 0.561], [11.198, 4.3, 10.08], [9.078, 3.997, 7.036], [4.987, 7.769, 12.91], [0.921, 7.749, 1.916], [9.734, 10.773, 11.327], [9.266, 3.16, 0.495], [11.733, 1.244, 3.19], [9.74, 8.426, 6.198], [1.412, 1.788, 5.88], [5.571, 1.739, 3.491], [1.435, 11.86, 8.242], [8.11, 12.22, 4.024], [5.798, 13.066, 10.176], [3.22, 4.201, 2.826], [11.694, 11.664, 4.919], [12.125, 4.875, 5.248], [1.036, 11.756, 1.899], [7.386, 3.055, 10.148], [6.524, 9.255, 3.606], [4.024, 12.266, 5.204], [6.264, 10.307, 7.618], [8.316, 7.102, 0.702], [10.996, 0.997, 8.383], [1.421, 3.741, 9.177], [8.116, 7.177, 9.545], [13.108, 7.912, 9.46], [4.892, 4.567, 6.88], [7.891, 4.917, 4.513], [10.956, 10.536, 1.461], [12.653, 2.912, 13.095], [2.384, 13.404, 12.103]]}}, "run_times": ["melt and quench on the learned potential PET-MAD-S 1.6 (with VASP's single points, to correct its pressure), 6 runs (97 to 103 atoms): 5,592 to 7,290 s each on 4 vCPUs (AMD EPYC).", "r²SCAN+rVV10 relaxation in VASP, 6 runs (97 to 103 atoms): 644 to 1,365 s each on 16 vCPUs (AMD EPYC, Intel Xeon).", "a step, with no result, 4 runs: 88 to 173 s each on 16 vCPUs (AMD EPYC).", "r²SCAN+rVV10 elastic constants in VASP, 6 runs (97 to 103 atoms): 708 to 1,649 s each on 16 vCPUs (AMD EPYC, Intel Xeon).", "HSE06 levels in VASP, 4 runs (97 to 103 atoms): 208 to 447 s each on 16 vCPUs (AMD EPYC).", "r²SCAN optical spectrum in VASP, 4 runs (97 to 103 atoms): 455 to 873 s each on 16 vCPUs (AMD EPYC, Intel Xeon)."]}